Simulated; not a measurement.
{"formula": "PdSe2", "space_group": "Pbca", "property": "an insulator's optical gap, which is its quasiparticle gap less the exciton's binding", "method": {"name": "G₀W₀ with the Wannier–Mott model, starting from the crystal as relaxed in r²SCAN", "program": "dft", "as_run": ["Optical gap by G₀W₀, with the Wannier–Mott model in place of the Bethe–Salpeter equation, in the DFT code, from r²SCAN's states on its structure from r²SCAN. Spin–orbit coupling, phonons and the ions' screening are left out."], "by_quantity": ["optical gap: G₀W₀ and the Wannier–Mott model, for the lowest exciton, which may be dark or indirect; estimated for the indirect exciton, with the direct one at 1.33 eV, and with the binding by the Wannier–Mott model"], "in_general": "The lowest singlet exciton's binding energy is taken off G₀W₀'s gap from r²SCAN, which copper can make 1 eV too low. Spin–orbit coupling, phonons and the ions' screening are left out. The result missed 45 measured optical gaps above 3 eV by 0.4 eV on average, against HSE06's 0.8. It was 0.3 eV too high in d⁰ and f⁰ oxides under 5 eV, probably partly because our basis is incomplete, and averaged 0.3 too low above 5 eV. The DFT code calculates the quasiparticle levels and solves the equation. Our own scripts extrapolate both in k-points and basis, subtract the binding from the gap, and use the Wannier–Mott formula for an exciton that is too wide.", "caveats": ["No parameter was fitted to measurement, but r²SCAN is G₀W₀'s usual start here because it came nearest to measured gaps in tests, which may have included this crystal."]}, "notes": ["Optical gap by G₀W₀, with the Wannier–Mott model in place of the Bethe–Salpeter equation, in the DFT code, from r²SCAN's states on its structure from r²SCAN. Spin–orbit coupling, phonons and the ions' screening are left out."], "caution": "Some of these results are doubtful; see the notes after them.", "structure": {"cell": {"a": 5.763, "b": 5.905, "c": 8.142}, "sites": [["Pd", "4a", 0, 0, 0], ["Se", "8c", 0.1113, 0.119, 0.4111]], "relaxed_in": "r²SCAN", "starting_structure": "a measured one from the Crystallography Open Database"}, "values": {"optical_gap_by_G₀W₀_and_the_Wannier–Mott_model_in_eV": "0.79 (estimated for the indirect exciton, with the direct one at 1.33 eV, and with the binding by the Wannier–Mott model)", "energy_of_the_lowest_direct_exciton_by_G₀W₀_and_the_Wannier–Mott_model_in_eV": 1.33, "excess_of_the_least_direct_gap_over_the_band_gap_by_G₀W₀_before_the_exciton_in_eV": 0.54, "binding_energy_of_the_exciton_that_the_optical_gap_counts_in_eV": "0.05 (by the Wannier–Mott model)", "band_gap_by_G₀W₀_before_the_exciton_in_eV": 0.84, "is_found_to_have_a_dark_or_weak_lowest_exciton_with_no_bright_line_within_0.4_eV_(counted_as_no_if_its_brightness_isn't_calculated)": false}, "notes_on_the_results": {"notes": ["Band gap by G₀W₀: 0.84 eV, indirect, from Γ to a point near k = (0.35, 0.44, 0.03). The least direct gap is 1.38 eV, at a point near k = (0.29, 0, 0). Here k is in the reciprocal axes of the conventional cell.", "The exciton is too wide for the equation's k-meshes, so its binding there isn't settled. The Wannier–Mott model stands in, with r²SCAN's masses and an electronic permittivity of 12.91 by perturbation theory. It gives a binding energy of 0.05 eV. The exciton's brightness isn't calculated.", "Optical gap: 0.79 eV, with a numerical error of about 0.08 eV. That is an estimate of the indirect exciton's energy. Only the direct exciton is calculated, which lies at 1.33 eV, and the indirect one is taken to be bound as strongly. Light makes an indirect exciton only with a phonon, so absorption begins weakly."], "on_the_method": {"caveats": ["The exciton is too wide for the equation's k-meshes, so its binding there isn't settled. The Wannier–Mott model stands in, with r²SCAN's masses and an electronic permittivity of 12.91 by perturbation theory. It gives a binding energy of 0.05 eV.", "Optical gap: 0.79 eV, with a numerical error of about 0.08 eV. That is an estimate of the indirect exciton's energy."], "uncertainty_of_the_calculation": {"optical gap": "0.08 eV"}}}, "run_times": {"this_calculation": ["G₀W₀@r²SCAN quasiparticle energies with their ground state, 4 runs (12 atoms): from 54 s (2 k-points, 729 bands, 100 eV screening cutoff) to 3.3 min (2 k-points, 1,433 bands, 165 eV screening cutoff) on 4 vCPUs, summing to 8.2 min.", "G₀W₀@r²SCAN quasiparticle energies with their ground state, 2 runs (12 atoms): 2.5 min (3×3×3 k-mesh, 729 bands, 100 eV screening cutoff) and 3.9 min (2 k-points, 2,738 bands, 260 eV screening cutoff) on 16 vCPUs (AMD EPYC).", "r²SCAN single point with band energies, 3 runs (12 atoms): from 12 s (90 k-points, bands at 8 k-points) to 23 s (150 k-points, bands at 1 k-point) on 4 vCPUs, summing to 54 s.", "r²SCAN single point with band energies (12 atoms, 150 k-points, bands at 53 k-points): 13 s on 16 vCPUs (Intel Xeon).", "r²SCAN DFPT permittivity and Born charges with their ground state (12 atoms, 180 k-points, 960-point k-mesh for the field's response in a reduced basis): 10 min on 16 vCPUs (Intel Xeon).", "BSE@r²SCAN singlet and triplet excitons with their ground state and RPA screening, 4 runs (12 atoms, 5 valence and 6 conduction bands, 223 empty bands in the screening, 50 eV screening cutoff): from 69 s (24 k-points) to 10 min (108 k-points) on 16 vCPUs, summing to 15 min.", "Together these used 9.1 vCPU-hours."]}}